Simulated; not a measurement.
{"fragment": "Ta(CH3OH)(CH3O)(NH2)", "formula": "TaC2H9NO2", "face": "ε-TaN(10-11)", "about": "Part of a network of reactions for the thermal atomic layer deposition of TaN on itself. The slab was cut from the crystal at rev-vdW-DF2's lattice (a = 5.210, c = 2.913 Å), and is 9.2 Å thick, with its lowest 58% of atoms held and N outermost. In rev-vdW-DF2 it had the lowest surface energy of 12 endings with the film's own formula, of 4 low-index faces that aren't polar, each in its smallest cell. In rev-vdW-DF2's tests of this slab with Cl, CO and an adatom, a finer k-mesh than the energies' moved an energy of adsorption by up to 0.02 eV (0.7%), a wider cell (where the site was the same) by 0.006 eV (0.3%), and more held layers by 0.03 eV (1.1%), where the percentages are of those energies' mean size. Vibrations are taken on a rigid slab, so by the reduced mass the stretch of a bond to one of its N, other than H's, can be a quarter or more too low. The film is taken to be this form of the crystal, though it may grow in another, or be amorphous.", "method": "Plane-wave PAW DFT. rev-vdW-DF2 made the structures and vibrations, from starts that learned potentials proposed, and r²SCAN+rVV10, optB88-vdW and RPBE are single points on those structures. optB88-vdW is close kin to rev-vdW-DF2, so their agreement shows little, and RPBE has no dispersion, so it binds large fragments too weakly. A star marks what is adsorbed. Each fragment is alone in its cell on a clean face, where a film that grows is crowded and rough. Energies are electronic, with no zero-point energy unless they say so. The slab is Ta48N48, with its lowest 56 atoms held, in a cell of 1.12 nm² by 27.5 Å, with a dipole correction. Its k-mesh is 2×2 shifted for structures and 3×3 shifted for energies, which are extrapolated from a Gaussian smearing of 0.2 eV. Each energy had a search for lower electronic states. rev-vdW-DF2's also tested for a magnet, and the other methods have spin only where it found one. Free molecules and solids were relaxed in rev-vdW-DF2 too, in cells and meshes of their own, and each method has one cutoff for them and the slab. Atoms count as bonded within 1.22 times the sum of their covalent radii plus 0.1 Å, and hollows of different stacking aren't told apart. Wavenumbers are with the slab held still, so by the reduced mass the stretch of a bond to one of its atoms is too low, by up to about half where that atom is much the lighter.", "search": "The learned potential PET-MAD relaxed 112 starts, which were made by docking it at random sites. It then tried 96 changes to the lowest. Another learned potential relaxed 144 more starts. DFT relaxed 5 of the proposed structures.", "known_errors": ["Against 9 binding energies of H, O and small molecules on Ru, Rh and Ir, derived from measurements, the mean absolute error was 0.33 eV (29% of the mean size) in rev-vdW-DF2, 0.49 (43%) in r²SCAN+rVV10, 0.33 (29%) in optB88-vdW and 0.29 (25%) in RPBE. In rev-vdW-DF2, all of them were too strong. RPBE's error is mostly that of NH₃ and two alkanes, which it binds too weakly or not at all. In rev-vdW-DF2, 7 differences between them of over 0.2 eV (0.61 on average) were 25% off, and 100% had the right sign. So rev-vdW-DF2 missed our pass mark (0.2 eV and 25%, with differences under 50% off and 85% right in sign). Trends between faces are barely tested. No measured case had a halogen, a precursor or a large ligand, or was on Mo or a compound.", "In all 26 whole reactions that were checked against tabulated enthalpies (of metal halides, carbonyls and RuO₄), all four methods put the way from the gaseous precursor to the film too far uphill, by a mean 1.6 to 1.9 eV a molecule (47% to 57% of the mean size). Their spread doesn't show this error, and how it's shared among the steps is unknown.", "A random 75 early fragments were searched again, about three times as hard and from another seed. In rev-vdW-DF2 that found a state over 0.1 eV lower (3% of a mean formation energy) in 6 of them, by at most 0.8 eV. The larger ones among them had had about 50 to 65 starts on PET-MAD, where later ones have 112."], "first_starts_that_became_something_else_on_PET-MAD": {"Ta(CH3O)(NH2)* + CH3OH*": 15, "Ta(CH3O)2(NH2)* + H*": 15, "Ta(CH3OH)(CH3O)* + NH2*": 6, "Ta(CH3OH)(NH2)* + CH3O*": 1}, "formation_energy_eV": {"reaction": "Ta(solid) + 2 CH4(g) + 2 H2O(g) + NH3(g) → Ta(CH3OH)(CH3O)(NH2)* + 3 H2(g)", "rev-vdW-DF2": -1.82, "r²SCAN+rVV10": -1.97, "optB88-vdW": -2.09, "RPBE": 0.03, "range": "2.12 eV, 143% of their mean size (0.27 eV without RPBE)", "signs": "too near zero to tell"}, "in_rev-vdW-DF2": {"bonded": "Ta to 2 N and 4 Ta; N to 1 Ta", "bonds_to_the_slab_Å": {"Ta1–N(s)": [2.0, 2.19], "Ta1–Ta(s)": [2.85, 3.12, 3.19, 3.52], "N13–Ta(s)": [2.17]}, "own_bonds_Å": {"Ta1–O6": 2.27, "C2–O6": 1.45, "Ta1–O12": 1.9, "C8–O12": 1.4, "Ta1–N13": 2.18}, "bader_charge_e": 0.77, "bader_charges_e": {"Ta1": 1.96, "C2": 0.45, "O6": -1.17, "C8": 0.54, "O12": -1.14, "N13": -1.28}, "work_function_eV": {"clean": 4.28, "with_it": 3.2}, "d_band_centre_of_the_bonded_atoms_when_clean_eV": 0.95, "largest_move_of_a_slab_atom_Å": 0.15, "wavenumbers_cm-1": "41 63 67 84 111 115 121 138 153 171 176 198 207 245 328 430 481 503 606 688 774 828 959 1106 1107 1130 1134 1143 1393 1410 1416 1432 1437 1440 1455 1492 2708 2875 2920 2948 2975 3007 3052 3339 3428", "poses_and_their_eV_above_it_on_the_structures_mesh": [["Ta to 2 N and 4 Ta; N to 1 Ta", 0.0], ["Ta to 1 N and 4 Ta; O to 1 Ta; N to 1 Ta", 0.15], ["Ta to 1 N and 4 Ta; O to 1 Ta; N to 1 Ta", 0.36]], "structure_Å": "Ta1 0.00 0.00 1.15; C2 0.71 2.77 2.99; H3 1.02 2.02 3.72; H4 1.59 3.24 2.52; H5 0.10 3.53 3.48; O6 -0.10 2.11 1.99; H7 -0.56 2.81 1.41; C8 -1.37 -1.74 3.40; H9 -1.77 -2.43 2.65; H10 -2.22 -1.23 3.91; H11 -0.81 -2.32 4.15; O12 -0.54 -0.79 2.80; N13 2.10 0.30 1.64; H14 2.50 -0.49 2.16; H15 2.46 1.16 2.05; Ta(s) -1.49 0.23 -1.28; Ta(s) 0.50 2.82 -0.92; Ta(s) 0.51 -2.44 -0.86; N(s) 0.58 0.77 -0.82; Ta(s) 2.68 0.13 -0.45; N(s) -1.01 -1.37 0.10"}, "run_times": ["a search for a fragment's poses with the learned potential PET-MAD (111 atoms): 1,140 s on 16 vCPUs (Intel Xeon).", "relaxations with a learned potential, and not DFT (111 atoms): 47 s on one shared H100.", "rev-vdW-DF2 relaxation of a slab, 6 runs (96 to 111 atoms): 72 to 2,294 s each on 16 vCPUs (AMD EPYC, Intel Xeon).", "rev-vdW-DF2 single point on a slab, with a search for lower electronic states, 3 runs (96 to 111 atoms): 88 to 2,553 s each on 16 vCPUs (AMD EPYC, Intel Xeon).", "r²SCAN+rVV10 single point on a slab, with a search for lower electronic states, 2 runs (96 to 111 atoms): 280 to 650 s each on 16 vCPUs (AMD EPYC, Intel Xeon).", "optB88-vdW single point on a slab, with a search for lower electronic states, 2 runs (96 to 111 atoms): 127 to 579 s each on 16 vCPUs (Intel Xeon).", "RPBE single point on a slab, with a search for lower electronic states, 2 runs (96 to 111 atoms): 103 to 106 s each on 16 vCPUs (AMD EPYC, Intel Xeon).", "rev-vdW-DF2 force constants of an adsorbate by finite differences in the DFT code, 3 runs (111 atoms): 846 to 2,129 s each on 16 vCPUs (AMD EPYC)."]}